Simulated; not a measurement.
{"formula": "Sr3BN3", "space_group": "P4/mmm", "property": "doping limits", "method": {"name": "r²SCAN supercells of the charged native defects, at one k-point, corrected for their size, and set against HSE06's band edges", "program": "VASP 6.6.1, with our DFT code for the band edges and the permittivity, and pydefect 0.10.1 for the correction", "known_error": "Where two crystals' limits differed by 0.75 eV or more, the one with the lower value had reached the higher measured carrier density in 26 of 26 p-type pairs, mostly against three oxides, and 36 of 47 n-type ones, and in wide gaps the limits can be too hopeful by 0.7 eV or more."}, "notes": ["The limits are from vacancies of Sr, B and N; the vacancy of a whole BN₂ ion; interstitial Sr, B and N; the antisites N on Sr, N on B, Sr on N and B on N. Net charges are in brackets, with any spin. With its electrons paired, each is taken at its usual charges, or, if it has none, at growing charges of both signs, up to one that is too great for it, and beyond 4 only as far as its ions' full charges lead. Unpaired electrons are tried where one of those states has a level for them. A listed state needn't be the defect's stable one anywhere in the gap, and at a high charge may include carriers that the host traps beside it. No molecular ion was calculated as an interstitial. The supercell has 56 atoms, and its images lie 10.8 Å apart. There, at one mean-value k-point, away from Γ, VASP relaxed 98 defect structures with PBEsol, and then, with r²SCAN, each defect's best at each charge that it held. A relaxation stops, often at its first step in the second functional, once it is predicted to gain under 4 meV more in the first or 8 meV in the second, and that gain is counted. One that runs out of steps may have up to 50 meV left. The size correction (after Kumagai and Oba) uses a static permittivity of 17 to 21 by axis.", "A limit is the Fermi level at which the first of these native defects costs nothing, and says nothing of whether a dopant dissolves or is shallow."], "values": {"host_band_gap_eV": 1.33, "p_type_limit_above_valence_band_eV": 0.28, "n_type_limit_below_conduction_band_eV": -0.58, "growth_for_these_limits": "the best for each doping"}, "structure": {"cell": {"a": 3.825, "c": 8.395}, "sites": [["Sr", "1a", 0, 0, 0], ["Sr", "2h", 0.5, 0.5, 0.2858], ["B", "1b", 0, 0, 0.5], ["N", "1c", 0.5, 0.5, 0], ["N", "2g", 0, 0, 0.3392]], "relaxed_in": "r²SCAN", "starting_structure": "a calculated one from the Open Quantum Materials Database"}, "ground_state": {"method": "r²SCAN", "program": "our DFT code", "energy_above_hull_meV_per_atom": 0, "magnetic_order": "none"}, "notes_on_the_results": {"notes": ["Aligned by the mean electrostatic potential, HSE06's valence-band top lies 0.42 eV below r²SCAN's, and its conduction-band bottom 0.02 eV above r²SCAN's, whose gap is 0.89 eV with the supercell's settings. The chemical potentials are bounded by the crystal's competing phases, calculated in our DFT code with r²SCAN at 0 K, and by N₂ at 1000 K and 1 bar, with free energies from CODATA and the NIST-JANAF tables. Any lower form of its own formula is ignored.", "p-type limit: 0.28 eV, counted from the valence-band top into the gap. With the Fermi level there, the N vacancy (2+, spin 1/2) costs nothing. By HSE06's edges that is too near the edge to tell whether p-type doping is hindered. This is in the growth that favours p-type doping most, with chemical potentials, counted from the elements at 0 K, of −0.63 eV for Sr, −2.80 eV for B and −1.03 eV for N, in equilibrium with N₂ gas at 1000 K and 1 bar and solid Sr₃B₂N₄ from OQMD.", "In that growth, with the Fermi level at the valence-band top, the formation energies, in the order in which the donors would pin it, are −0.56 eV for the N vacancy (2+, spin 1/2), 0.00 eV for interstitial B (3+), 0.53 eV for the N vacancy (3+), 0.35 eV for the N vacancy (+), 1.40 eV for interstitial N (3+), 1.38 eV for the BN₂ vacancy (2+, spin 1/2), 1.57 eV for interstitial N (2+, spin 1/2), 3.16 eV for Sr on N (4+, spin 1/2), 4.47 eV for Sr on N (5+), 0.91 eV for interstitial N (+), 0.96 eV for the BN₂ vacancy (+), 3.74 eV for Sr on N (3+), 2.96 eV for interstitial Sr (2+), 4.90 eV for Sr on N (2+, spin 1/2), 2.84 eV for N on Sr (+) and 6.43 eV for Sr on N (+, spin 1). Where a defect costs more at a greater charge, by these energies it never takes that charge with the Fermi level in the gap. For N on Sr (3+) there is only a rough estimate from PBEsol, by which it would pin the Fermi level later. Around the N vacancy (2+, spin 1/2), its 6 nearest Sr (at first 2.40 to 2.70 Å away) move about 0.15 Å outwards.", "n-type limit: −0.58 eV, counted from the conduction-band bottom into the gap, and so inside the band. Only with the Fermi level there would the Sr vacancy (2−) cost nothing. This is in the growth that favours n-type doping most, with chemical potentials, counted from the elements at 0 K, of −0.16 eV for Sr, −2.10 eV for B and −1.73 eV for N, in equilibrium with solid Sr₂N from the Materials Project and solid Sr₃B₂N₄ from OQMD. The limit depends on how stable solid Sr₃B₂N₄ really is, for which only a predicted structure was used.", "In that growth, with the Fermi level at the conduction-band bottom, the formation energies, in the order in which the acceptors would pin it, are 1.17 eV for the Sr vacancy (2−), 1.80 eV for interstitial N (3−), 2.46 eV for the B vacancy (3−), 2.10 eV for interstitial N (2−, spin 1/2), 3.44 eV for N on Sr (3−), 2.53 eV for the B vacancy (2−, spin 1/2), 4.43 eV for the N vacancy (3−), 1.48 eV for interstitial N (−), 3.10 eV for N on Sr (2−, spin 1/2), 3.37 eV for the N vacancy (2−, spin 1/2), 3.55 eV for B on N (2−), 10.65 eV for Sr on N (4−, spin 1/2), 2.71 eV for the N vacancy (−, spin 1), 2.96 eV for N on Sr (−, spin 1), 9.63 eV for Sr on N (3−), 4.03 eV for B on N (−, spin 1/2), 8.56 eV for Sr on N (2−, spin 1/2) and 7.29 eV for Sr on N (−). Where a defect costs more at a greater charge, by these energies it never takes that charge with the Fermi level in the gap. Around the Sr vacancy (2−), its 5 nearest N (at first 2.40 to 2.74 Å away) move by 0.2 to 0.4 Å outwards.", "The BN₂ vacancy (3+), N on B (2+) and N on B (+) are left out, since each doesn't hold that charge here, and takes electrons from the valence band or from distant atoms. N on Sr (5−) and N on Sr (4−) are left out, since each doesn't hold that charge here, and gives electrons to the conduction band or to distant atoms. Whether a defect holds a charge was tested only in PBEsol or r²SCAN, so a state that is left out might be held with the Fermi level between r²SCAN's band edge and HSE06's. The p-type limit lies beyond r²SCAN's own band edge, so such a state could pin the Fermi level sooner. A hole or an electron in a wide orbital that is made of a band's own states is taken to move with that band's edge from r²SCAN to HSE06. The formation energies above include that change, which is 0.84 eV for the N vacancy (3+), 0.42 eV for the BN₂ vacancy (2+, spin 1/2), 0.84 eV for Sr on N (5+), 0.04 eV for the N vacancy (3−), 0.04 eV for Sr on N (3−), 0.02 eV for Sr on N (2−, spin 1/2) and 0.08 eV for Sr on N (4−, spin 1/2).", "The remaining notes are on the crystal's structure and ground state.", "At its size, the gap in r²SCAN is typically 20 to 40% too narrow, by our tests, and can be under half the real one."]}, "run_times": {"this_property": ["Our DFT code, r²SCAN single point (7 atoms, 72 k-points): 6 s on 4 vCPUs (Intel Xeon).", "Our DFT code, HSE06 single point (7 atoms, 128 k-points): 18 s on 16 vCPUs (Intel Xeon).", "Our DFT code, r²SCAN single point with band energies (7 atoms, 144 k-points, bands at 4 k-points): 8 s on 4 vCPUs (Intel Xeon).", "Our DFT code, r²SCAN DFPT Γ-point phonons, permittivity and Born charges with their ground state (7 atoms, 192 k-points, 605-point k-mesh for the density and further k-points of its own for the field's response): 23 s on 16 vCPUs (AMD EPYC).", "pydefect, finite-size charge corrections, 136 runs: 1 to 4 s each on 4 vCPUs, summing to 5.3 min.", "Its runs, timed or not, include those on the perfect crystal, and any on an element, but not those behind its hull of competing phases."]}}